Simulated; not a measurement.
{"formula": "RbGaAl2Br8", "space_group": "R-3", "property": "Bader charges", "method": {"name": "r²SCAN+rVV10, with Bader's analysis of the density", "program": "our DFT code", "known_error": "In our tests on over 100 crystals, our DFT code's and VASP's mean charges of an element differed by 0.01 e in the median, and by about 0.3 e at most, in perchlorates, where our DFT code's match a calculation with all the electrons."}, "notes": ["A Bader charge is not an oxidation state: in a salt it's usually smaller, and in an alloy it also counts how the atoms share the space.", "Our own script averages the atoms' charges, and gives any maximum of the density on a bond between two like atoms of a non-metal or metalloid to those atoms.", "The remaining notes are on the crystal's structure and ground state.", "The gap of a halide in r²SCAN+rVV10 is typically 25 to 35% too narrow, by our tests."], "values": {"mean_charges_e": {"Rb": 0.88, "Ga": 0.72, "Al": 2.36, "Br": -0.79}, "mean_basin_volumes_Å3": {"Rb": 30.8, "Ga": 24.7, "Al": 5.3, "Br": 40.7}}, "structure": {"cell": {"a": 6.859, "c": 28.846}, "sites": [["Rb", "3a", 0, 0, 0], ["Ga", "3b", 0, 0, 0.5], ["Al", "6c", 0, 0, 0.255], ["Br", "6c", 0, 0, 0.3347], ["Br", "18f", -0.0039, 0.3699, 0.4378]], "relaxed_in": "r²SCAN+rVV10", "starting_structure": "a calculated one from the Alexandria database"}, "ground_state": {"method": "r²SCAN+rVV10", "program": "our DFT code", "energy_above_hull_meV_per_atom": 9, "magnetic_order": "none"}, "run_times": {"this_property": ["Our DFT code, r²SCAN+rVV10 single point with Bader charges (12 atoms, 108 k-points): 20 s on 4 vCPUs (AMD EPYC)."]}}